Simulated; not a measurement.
{"formula": "Cs2LiCrS4", "space_group": "Fddd", "property": "orbital make-up of the electronic states", "method": {"name": "r²SCAN+rVV10, with Löwdin's projections of the states", "program": "our DFT code", "known_error": "In our tests on 61 crystals, our DFT code and VASP agreed within 0.05 eV on a centre and 1 point on a share nine times in ten, but another choice of orbitals often changes a share by 10 to 60% of itself, and typically moves a centre by 0.1 eV, or by 0.3 for an early metal's d and 0.7 for a metal's p."}, "notes": ["Our DFT code projects the states on free atoms' orbitals, made orthogonal by Löwdin's method, and our own script averages over energy, so counts and shares are approximate.", "A shell's centre is the mean energy of the middle 80% of its filled states, over all its element's atoms, and its marks are the means around their 10% and 90% points. Its count includes its share of the bonds, so a formally empty shell has one too.", "Energies are from the Fermi level, and states are counted down to −17 eV. A shell may have gaps between its marks, so its centre is a mean and needn't be a level. Weight in a distant band can pull a mark far out, and the centre too.", "Densities of states are of both spins, and are converged to about 5%, except beside narrow peaks and in dips. Those at the Fermi level are averaged over about 0.1 eV, so beside a steep edge they take in its tail.", "The empty d shell of Cs isn't projected on, though those of Ca, Sr and Ba are. So the other atoms' figures take in part of that weight, and can read up to about a fifth higher than they would beside one of those three.", "The rest of the states lies in shells that aren't named, such as most elements' outer s, or in no orbital, as between the atoms. Most metals' empty p shells aren't projected on, so their neighbours' counts and shares take in part of that weight.", "These states are calculated without spin–orbit coupling, which would split Cs 5p.", "The remaining notes are on the crystal's structure and ground state.", "Without a U, r²SCAN+rVV10 can turn an insulating sulfide or selenide with moments into a metal, as r²SCAN did GaV₄S₈ in our tests, though most such metals had no gap in HSE06 either.", "r²SCAN+rVV10 can give a metal moments that are too large, or that the real one lacks, and can choose the wrong order."], "structure": {"origin_choice": 2, "cell": {"a": 5.738, "b": 13.416, "c": 24.109}, "sites": [["Cs", "16g", 0.125, 0.125, 0.3003], ["Li", "8a", 0.125, 0.125, 0.125], ["Cr", "8b", 0.125, 0.125, 0.625], ["S", "32h", 0.0925, 0.2838, 0.8249]], "relaxed_in": "r²SCAN+rVV10", "starting_structure": "a calculated one from the Alexandria database"}, "values": {"filled_shells": {"Cs 5p": {"electrons_per_atom": 6.0, "centre_eV": -8.49, "lower_mark_eV": -8.7, "upper_mark_eV": -8.3}, "Cr 3d": {"electrons_per_atom": 4.9, "centre_eV": -3.28, "lower_mark_eV": null, "upper_mark_eV": -1.4}, "S 3p": {"electrons_per_atom": 4.8, "centre_eV": -2.61, "lower_mark_eV": -3.7, "upper_mark_eV": -1.2}}, "states_at_the_fermi_level_per_eV_per_atom": 0.49, "mean_states_per_eV_per_atom_in_ranges_from_the_fermi_level": {"−1.5 to 0 eV": 0.43, "−0.3 to 0 eV": 0.29, "0 to 0.3 eV": 0.41, "0 to 1.5 eV": 0.31}, "shares_at_the_fermi_level_percent": {"S 3p": 49, "Cr 3d": 45, "the rest": 6}, "states_at_the_fermi_level_per_eV_per_atom_of_its_element": {"Cr 3d": 1.75, "S 3p": 0.48}}, "ground_state": {"method": "r²SCAN+rVV10", "program": "our DFT code", "energy_above_hull_meV_per_atom": 66, "magnetic_order": "ferromagnetic"}, "notes_on_the_results": {"notes": ["Part of Cr 3d lies far down, among the s bands, which pull its lower mark down to −6.0 eV, so that isn't given as a value.", "Within 1.5 eV of the Fermi level the density of states, per eV and atom and averaged over about 0.1 eV, is highest (1.13) at −1.25 eV. It stays above half of that from −1.63 to −1.02 eV, which reaches beyond those 1.5 eV. Unaveraged, it is under 0.002, as in a gap or a very light band, from about +0.32 to +1.02 eV."]}, "run_times": {"this_property": ["Our DFT code, r²SCAN+rVV10 single point with density of states (16 atoms, 7×7×7 k-mesh, 13×13×13 k-mesh for the density of states, spin-polarised): 4.1 min on 16 vCPUs (Intel Xeon)."]}}